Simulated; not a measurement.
{"material": "amorphous SiO₂/largely crystalline HfO₂ with an oxide layer of 75% Tc and 25% Nb", "family": "dipole layers between amorphous silica and largely crystalline hafnia", "design": {"dopant": "Nb", "codopant": "Tc", "share": 75}, "added_cations_1e14_per_cm2": {"Nb": 1.81, "Tc": 5.44}, "method": "Learned potentials made this structure. NEP89 quenched the two films, and PET-MAD relaxed them, and then, with every mass set to 25 u, melted the middle of the stack at 5000 K, held it at 3200 K for 4.5 ps, cooled it to 1400 K in 9 ps and then to 100 K, and relaxed it. r²SCAN at 500 eV (PAW, Γ point, dipole correction) then relaxed it for up to 12 steps, towards 0.12 eV/Å. Atoms tagged 0 stayed where the potentials put them, and those tagged 2 moved as one body. The undoped stacks' and crystalline oxides' values were calculated beforehand in the DFT code, with the same PAW files. A threshold shift is the vacuum step of a blank, which is the same stack with a layer of HfO₂, less this stack's. In trials with Tc alone, no chain of bonds joined the silica to the hafnia in 8 of 11 cells. The shift of such a cell is that of two separate faces with the oxide between them, and not of a bonded gate stack.", "check_against_measurements": "This method missed its check: for six elements, differences between mean shifts were 0.32 V off, where 0.25 was allowed and predicting no change gives 0.44. That supports a large change's direction, and not its size. The other quantities are unchecked. No measured shift was compared for Nb. No measured shift was compared for Tc.", "limits": "There is no silicon channel, gate metal or fixed charge, and the layer was put at the interface by hand. The potentials have no explicit long-range electrostatics. PET-MAD's energies favour large dipoles more than r²SCAN's do, so it probably exaggerates differences between layers. The slab's free faces can set its gap. The melt's height is fixed by an assumed volume for each oxide, which the added thickness mostly repeats.", "note": "This is one small glass. Its step scatters from glass to glass by 0.6 to 1.2 V, depending on the layer, so only the mean of many is a prediction. A state's shares are as the DFT code divides it among the atoms, and another division would give other shares.", "zero_of_the_shifts": "The blank only adds HfO₂ to HfO₂, which should shift nothing, yet its vacuum step lies 0.26 ± 0.05 V from that of the stack with no layer, for an unknown cause. So the zero of these shifts is unsure by about that much, and those from the blank were mostly more negative than the measured ones.", "r2SCAN": {"vacuum_step_hafnia_less_silica_eV": -1.512, "slab_gap_eV": 0.979, "highest_filled_state_shares": {"Si": 0.0, "O": 0.95, "Hf": 0.05, "Nb": 0.0, "Tc": 0.0}, "lowest_empty_state_shares": {"Si": 0.0, "O": 0.48, "Hf": 0.02, "Nb": 0.01, "Tc": 0.49}, "threshold_shift_V": -0.571, "largest_force_left_eV_per_angstrom": 0.765, "dopants": {"Nb": {"effective_coordination_number": 4.68, "oxygen_bond_angstrom": 1.922, "share_of_its_oxygens_on_Si": 0.0, "share_of_its_oxygens_on_Hf": 0.67}, "Tc": {"effective_coordination_number": 4.02, "oxygen_bond_angstrom": 1.727, "share_of_its_oxygens_on_Si": 0.08, "share_of_its_oxygens_on_Hf": 0.36}}, "Si_O_Si_bridges": 47, "oxygens_on_one_Si": 2, "O_O_bonds": 0}, "structure_from_the_learned_potentials": {"cell_angstrom": [10.5, 10.5, 32.0], "elements": "Si Si Si O O Si O Si O O O O O Si O Si O Si O O O Si O O Si O O O O O Si Si Si O Si Si O Si O O O O Si O Si O O O O O Si Si O O O Si Si O O O Si O O Si O O O O O O O O Hf O O O Hf O O O O O O O O O O O Hf Hf O O O O Hf O Hf Hf Hf Hf Hf O O O O Hf O Hf O Hf Hf O O O O Hf O O Hf O Hf Hf Hf O O Hf Hf O Hf Hf O O O O Hf O O O O O O O O O O Nb O Tc O O O O O O O O O O O Tc O Tc O O O O O Tc O O O O O Tc Nb O O Tc", "tags": "1000001001111010101000100000111111001100000110100011111111101111011010001222122122122221111112211121212112121222112111222112211122122121112212211111111111111111111111111111111111", "positions_angstrom": [[4.349, 6.231, 11.977], [4.351, 6.326, 8.914], [2.448, 8.462, 8.066], [2.838, 4.144, 6.226], [7.627, 9.33, 5.368], [5.653, 1.527, 7.815], [5.112, 0.804, 9.139], [7.677, 0.293, 6.062], [6.146, 0.677, 6.496], [0.803, 4.198, 12.593], [7.831, 7.473, 12.513], [3.903, 6.369, 10.436], [3.95, 7.636, 12.699], [7.079, 5.138, 6.168], [7.545, 9.695, 11.098], [1.261, 4.443, 6.475], [2.139, 4.219, 10.409], [0.442, 7.311, 6.416], [4.502, 9.301, 10.754], [1.574, 8.473, 6.682], [0.241, 3.421, 5.674], [9.214, 2.897, 5.99], [8.585, 4.922, 12.182], [8.537, 1.519, 5.331], [8.112, 7.9, 5.998], [5.745, 7.101, 8.756], [7.882, 7.853, 7.619], [10.353, 6.924, 7.867], [10.061, 3.737, 10.336], [9.974, 10.32, 11.832], [0.109, 7.544, 9.359], [9.044, 10.029, 10.558], [7.549, 6.096, 11.697], [0.352, 6.166, 10.172], [7.291, 6.694, 8.608], [4.309, 4.074, 6.904], [5.826, 9.264, 13.042], [7.326, 9.018, 12.558], [3.362, 9.729, 8.414], [4.557, 2.524, 7.216], [8.149, 4.062, 5.606], [8.451, 0.153, 7.48], [8.473, 1.536, 8.348], [9.528, 8.64, 9.85], [3.927, 10.414, 9.737], [7.405, 5.312, 7.76], [1.474, 8.398, 9.351], [3.285, 7.091, 7.98], [7.002, 2.208, 8.418], [9.685, 7.836, 5.564], [4.379, 9.164, 12.371], [9.809, 3.83, 11.958], [7.841, 6.389, 10.101], [3.361, 5.143, 12.635], [2.855, 9.703, 20.904], [10.203, 1.0, 12.935], [2.709, 1.133, 12.11], [9.037, 0.932, 9.737], [1.266, 1.272, 12.74], [4.376, 4.826, 8.338], [2.357, 4.03, 12.018], [5.947, 5.806, 11.981], [3.228, 2.662, 12.219], [0.752, 4.64, 9.68], [0.984, 4.418, 8.095], [2.793, 0.758, 10.521], [5.357, 0.908, 18.855], [9.368, 2.627, 7.588], [7.944, 8.453, 15.752], [7.318, 6.586, 5.433], [1.026, 5.926, 5.838], [5.529, 4.662, 5.978], [1.35, 2.856, 22.496], [3.919, 6.396, 24.846], [6.406, 1.15, 26.605], [3.919, 9.896, 24.848], [3.994, 8.145, 21.531], [6.449, 6.397, 24.648], [1.202, 6.392, 24.669], [0.499, 4.657, 22.975], [6.405, 4.648, 26.603], [3.607, 1.143, 26.666], [5.211, 1.001, 22.991], [8.846, 8.144, 26.669], [1.161, 4.643, 26.626], [6.406, 8.153, 26.598], [9.176, 2.89, 24.854], [0.47, 4.64, 19.191], [9.239, 1.086, 21.231], [10.278, 10.136, 18.618], [2.47, 3.759, 21.026], [9.218, 6.08, 21.577], [8.724, 0.479, 19.445], [6.448, 9.903, 24.644], [2.458, 6.394, 26.249], [4.279, 4.46, 18.864], [6.659, 7.182, 19.37], [9.346, 8.302, 21.226], [10.293, 1.141, 25.149], [6.565, 9.884, 22.49], [7.699, 9.895, 26.233], [5.294, 8.326, 23.009], [1.203, 9.895, 24.668], [7.437, 1.485, 21.909], [7.364, 7.984, 21.034], [2.458, 2.892, 26.248], [3.09, 6.216, 21.789], [10.29, 4.641, 25.151], [0.718, 7.047, 20.558], [7.699, 6.394, 26.236], [2.458, 9.894, 26.249], [9.175, 9.892, 24.852], [0.483, 1.551, 18.322], [2.632, 1.238, 22.376], [6.45, 2.893, 24.646], [6.125, 2.806, 22.603], [2.897, 1.657, 19.411], [8.555, 9.85, 22.222], [7.698, 2.891, 26.235], [3.606, 8.144, 26.665], [5.037, 4.646, 25.13], [1.266, 6.515, 22.549], [4.08, 0.928, 20.844], [1.203, 2.888, 24.667], [3.921, 2.895, 24.85], [4.254, 4.787, 20.991], [1.494, 9.998, 22.471], [5.344, 9.818, 20.912], [5.036, 8.148, 25.127], [5.038, 1.146, 25.129], [6.634, 3.349, 17.818], [1.162, 8.145, 26.626], [8.845, 4.641, 26.667], [1.683, 9.103, 18.033], [10.292, 8.144, 25.151], [3.527, 7.161, 17.531], [0.057, 1.169, 22.995], [2.453, 8.265, 22.907], [1.162, 1.145, 26.626], [8.848, 1.14, 26.668], [0.562, 6.811, 17.33], [9.176, 6.393, 24.857], [3.605, 4.645, 26.664], [0.198, 9.972, 20.836], [4.993, 2.775, 20.952], [1.481, 2.798, 19.185], [2.128, 3.628, 17.485], [8.162, 4.79, 21.009], [5.001, 4.513, 22.887], [4.57, 10.056, 16.586], [3.491, 10.421, 12.886], [10.297, 8.19, 14.532], [6.2, 6.08, 17.568], [7.784, 4.144, 22.595], [2.33, 8.505, 15.449], [6.486, 8.848, 18.272], [6.487, 5.166, 20.538], [8.44, 5.919, 19.142], [10.027, 0.526, 14.47], [5.448, 4.5, 17.555], [2.324, 3.162, 14.728], [2.095, 7.804, 16.938], [8.156, 9.837, 13.657], [8.627, 3.381, 20.213], [9.392, 2.38, 12.566], [7.074, 0.649, 16.663], [10.478, 4.128, 15.734], [9.238, 9.34, 15.114], [4.707, 4.201, 16.076], [0.331, 2.387, 20.808], [9.854, 9.919, 16.708], [2.196, 5.815, 15.594], [4.835, 6.901, 20.125], [1.65, 4.2, 15.854], [10.314, 6.329, 19.028], [10.465, 8.119, 22.951], [9.49, 8.281, 19.145], [5.889, 10.386, 17.575]]}, "structure_after_r2SCAN": {"cell_angstrom": [10.5, 10.5, 32.0], "elements": "Si Si Si O O Si O Si O O O O O Si O Si O Si O O O Si O O Si O O O O O Si Si Si O Si Si O Si O O O O Si O Si O O O O O Si Si O O O Si Si O O O Si O O Si O O O O O O O O Hf O O O Hf O O O O O O O O O O O Hf Hf O O O O Hf O Hf Hf Hf Hf Hf O O O O Hf O Hf O Hf Hf O O O O Hf O O Hf O Hf Hf Hf O O Hf Hf O Hf Hf O O O O Hf O O O O O O O O O O Nb O Tc O O O O O O O O O O O Tc O Tc O O O O O Tc O O O O O Tc Nb O O Tc", "tags": "1000001001111010101000100000111111001100000110100011111111101111011010001222122122122221111112211121212112121222112111222112211122122121112212211111111111111111111111111111111111", "positions_angstrom": [[4.378, 6.24, 11.95], [4.351, 6.326, 8.914], [2.448, 8.462, 8.066], [2.838, 4.144, 6.226], [7.627, 9.33, 5.368], [5.653, 1.527, 7.815], [5.092, 0.828, 9.141], [7.677, 0.293, 6.062], [6.146, 0.677, 6.496], [0.812, 4.197, 12.598], [7.792, 7.362, 12.519], [3.884, 6.41, 10.429], [4.119, 7.66, 12.7], [7.079, 5.138, 6.168], [7.66, 9.698, 11.266], [1.261, 4.443, 6.475], [2.16, 4.205, 10.42], [0.442, 7.311, 6.416], [4.607, 9.346, 10.781], [1.574, 8.473, 6.682], [0.241, 3.421, 5.674], [9.214, 2.897, 5.99], [8.577, 4.862, 12.15], [8.537, 1.519, 5.331], [8.112, 7.9, 5.998], [5.745, 7.101, 8.756], [7.882, 7.853, 7.619], [10.353, 6.924, 7.867], [10.092, 3.72, 10.32], [10.05, 10.348, 11.874], [0.117, 7.537, 9.363], [9.098, 10.039, 10.606], [7.538, 6.028, 11.655], [0.374, 6.157, 10.17], [7.291, 6.694, 8.608], [4.309, 4.074, 6.904], [5.97, 9.322, 13.135], [7.459, 8.934, 12.683], [3.362, 9.729, 8.414], [4.557, 2.524, 7.216], [8.149, 4.062, 5.606], [8.451, 0.153, 7.48], [8.473, 1.536, 8.348], [9.558, 8.646, 9.888], [3.938, 10.408, 9.755], [7.405, 5.312, 7.76], [1.481, 8.39, 9.351], [3.285, 7.091, 7.98], [7.002, 2.208, 8.418], [9.685, 7.836, 5.564], [4.542, 9.2, 12.402], [9.836, 3.826, 11.934], [7.868, 6.38, 10.085], [3.354, 5.195, 12.622], [3.558, 10.422, 21.488], [10.271, 1.025, 12.966], [2.774, 1.117, 12.19], [9.026, 0.919, 9.75], [1.36, 1.171, 12.927], [4.376, 4.826, 8.338], [2.366, 4.053, 12.036], [5.941, 5.712, 11.894], [3.201, 2.676, 12.307], [0.78, 4.636, 9.677], [0.984, 4.418, 8.095], [2.81, 0.723, 10.599], [5.84, 1.614, 19.418], [9.368, 2.627, 7.588], [7.904, 9.229, 16.327], [7.318, 6.586, 5.433], [1.026, 5.926, 5.838], [5.529, 4.662, 5.978], [2.01, 3.591, 23.042], [4.652, 7.136, 25.403], [7.139, 1.89, 27.162], [4.652, 10.636, 25.405], [4.709, 8.868, 22.106], [7.181, 7.136, 25.205], [1.934, 7.132, 25.226], [1.166, 5.396, 23.552], [7.138, 5.388, 27.159], [4.339, 1.882, 27.223], [5.908, 1.764, 23.55], [9.578, 8.884, 27.225], [1.893, 5.383, 27.182], [7.139, 8.893, 27.155], [9.908, 3.629, 25.411], [1.25, 5.347, 19.666], [9.959, 1.747, 21.744], [10.677, 10.838, 18.83], [3.163, 4.498, 21.658], [10.125, 6.679, 21.75], [9.313, 1.108, 19.993], [7.18, 10.643, 25.201], [3.19, 7.133, 26.806], [4.848, 5.102, 19.414], [7.298, 7.892, 19.819], [10.077, 9.043, 21.725], [11.026, 1.881, 25.706], [7.245, 10.664, 23.08], [8.431, 10.634, 26.79], [6.038, 9.056, 23.557], [1.935, 10.634, 25.225], [8.211, 2.233, 22.541], [8.134, 8.546, 21.461], [3.19, 3.632, 26.805], [3.839, 6.937, 22.413], [11.023, 5.381, 25.708], [1.563, 7.828, 21.059], [8.431, 7.134, 26.792], [3.19, 10.633, 26.806], [9.908, 10.632, 25.409], [0.991, 2.238, 18.803], [3.303, 1.972, 22.941], [7.183, 3.632, 25.203], [6.849, 3.537, 23.151], [3.448, 2.343, 20.02], [9.199, 10.516, 22.737], [8.431, 3.63, 26.792], [4.338, 8.883, 27.222], [5.77, 5.386, 25.686], [2.001, 7.232, 23.106], [4.737, 1.654, 21.42], [1.936, 3.628, 25.223], [4.654, 3.635, 25.407], [4.922, 5.497, 21.546], [2.187, 10.72, 23.025], [6.054, 10.572, 21.496], [5.769, 8.887, 25.684], [5.771, 1.886, 25.686], [7.335, 4.016, 18.632], [1.894, 8.885, 27.183], [9.577, 5.38, 27.223], [2.166, 10.049, 18.303], [11.024, 8.884, 25.708], [4.194, 8.221, 18.047], [0.74, 1.89, 23.544], [3.156, 8.988, 23.48], [1.895, 1.885, 27.183], [9.581, 1.88, 27.224], [1.324, 7.549, 17.94], [9.908, 7.133, 25.413], [4.337, 5.385, 27.221], [0.873, 10.69, 21.424], [5.702, 3.489, 21.512], [2.056, 3.437, 19.647], [2.757, 4.101, 17.865], [8.83, 5.514, 21.361], [5.778, 5.267, 23.407], [5.086, 10.794, 17.126], [3.644, 10.45, 12.935], [10.36, 8.364, 15.427], [6.751, 6.695, 18.096], [8.505, 4.959, 22.975], [2.806, 9.087, 15.809], [7.06, 9.628, 18.826], [7.154, 5.85, 20.896], [9.123, 6.635, 19.536], [9.918, 0.704, 14.532], [6.107, 5.064, 18.18], [2.634, 3.999, 15.043], [2.704, 8.641, 17.413], [8.445, 9.398, 13.855], [9.287, 4.1, 20.58], [9.462, 2.373, 12.548], [7.532, 1.503, 17.245], [11.115, 5.223, 16.414], [9.318, 9.683, 15.506], [5.488, 4.57, 16.702], [0.97, 3.138, 21.34], [10.041, 10.53, 17.007], [3.097, 6.47, 16.295], [5.512, 7.639, 20.668], [2.273, 4.957, 16.368], [11.048, 7.037, 19.642], [11.142, 8.788, 23.469], [10.253, 8.994, 19.62], [6.396, 11.136, 18.116]]}, "run_times": ["melt and quench of 2 cells with the learned potential PET-MAD, 64 runs (178 atoms): 2,289 to 5,426 s each on 4 vCPUs (AMD EPYC, Intel Xeon).", "r²SCAN relaxation, 127 runs (178 atoms): 216 to 880 s each on 16 vCPUs (AMD EPYC, Intel Xeon).", "HSE06 single point, 4 runs (178 atoms): 954 to 1,669 s each on 16 vCPUs (AMD EPYC, Intel Xeon)."]}